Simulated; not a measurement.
{"formula": "BaGa12O19", "space_group": "P6_3mc", "property": "band gap under pressure", "method": {"name": "r²SCAN, from cells of slightly less and more volume with the shape and atoms relaxed, at 0 K", "program": "dft", "known_error": "In our tests of r²SCAN on nine mostly stiff crystals without moments, the gap's dE/d ln V was on average 1.0 eV from the measured one and its dE/dP 7 meV per GPa, though a soft crystal's error per GPa can be many times that."}, "notes": ["The remaining notes are on the crystal's structure and ground state.", "The gap in r²SCAN is typically 20 to 30% too narrow, by our tests."], "structure": {"cell": {"a": 5.808, "c": 23.004}, "sites": [["Ba", "2b", "1/3", "2/3", -0.0004], ["Ga", "2a", 0, 0, 0.0109], ["Ga", "2a", 0, 0, 0.2511], ["Ga", "2b", "1/3", "2/3", 0.2782], ["Ga", "2b", "1/3", "2/3", 0.4402], ["Ga", "2b", "1/3", "2/3", 0.5616], ["Ga", "2b", "1/3", "2/3", 0.7237], ["Ga", "6c", 0.1675, 0.8325, 0.8594], ["Ga", "6c", 0.169, 0.831, 0.143], ["O", "2a", 0, 0, 0.1011], ["O", "2a", 0, 0, 0.3977], ["O", "2b", "1/3", "2/3", 0.196], ["O", "2b", "1/3", "2/3", 0.8056], ["O", "6c", 0.1549, 0.8451, 0.6984], ["O", "6c", 0.1557, 0.8443, 0.3021], ["O", "6c", 0.182, 0.818, 0.502], ["O", "6c", 0.4972, 0.5028, 0.1029], ["O", "6c", 0.4977, 0.5023, 0.8991]], "relaxed_in": "r²SCAN", "starting_structure": "a calculated one from the Materials Project"}, "values": {"gap_slope_with_pressure_meV_per_GPa": 40.7, "gap_slope_with_log_volume_eV": -7.43, "least_direct_gap_slope_with_log_volume_eV": -7.64, "hydrostatic_bulk_modulus_GPa": 183}, "ground_state": {"method": "r²SCAN", "program": "dft", "energy_above_hull_meV_per_atom": 0, "band_gap_eV": 3.0, "magnetic_order": "none"}, "notes_on_the_results": {"notes": ["With 2% less and more volume (steps of 0.02 in ln V), and the shape and atoms relaxed, the pressure changes by +3.80 and −3.50 GPa, which is a bulk modulus of 183 GPa. Each 1% of volume changes a by 0.26% and c by 0.48%.", "The r²SCAN gap changes by +142 meV when squeezed and by −155 meV when stretched, so dE/d ln V is −7.43 eV and dE/dP is 40.7 meV per GPa.", "The least direct gap changes by +150 meV when squeezed and by −155 meV when stretched, so its dE/d ln V is −7.64 eV and its dE/dP is 41.9 meV per GPa."]}, "run_times": {"this_property": ["r²SCAN relaxation in a fixed cell, 5 runs (64 atoms, 98 k-points): from 62 s (3 steps) to 1.9 min (5 steps) on 16 vCPUs (AMD EPYC), summing to 7.1 min.", "r²SCAN single point with band energies, 3 runs (64 atoms, 16 k-points): from 19 s to 32 s (both of those: bands at 20 k-points) on 16 vCPUs (AMD EPYC), summing to 76 s.", "Together these used 2.2 vCPU-hours."]}}